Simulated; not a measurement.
{"formula": "Al2W3O12", "space_group": "Pbcn", "property": "the elastic constants, and the bulk, shear and Young's moduli", "method": {"name": "small strains, starting from the crystal as relaxed in r²SCAN", "program": "VASP 6.6.1", "run_in": "r²SCAN", "as_run": ["VASP strained the relaxed crystal, in r²SCAN."], "by_quantity": ["bulk modulus: r²SCAN, Hill's mean"], "in_general": "The cell is strained slightly along each independent direction, its atoms are relaxed, and the elastic constants are read from the stresses, in the ground state's own method and magnetic order. The moduli are Hill's means for a dense polycrystal at 0 K. They say how a perfect crystal gives at first, and nothing of when it yields or breaks. Our DFT code, VASP or ABINIT gives the forces and stresses, and our own scripts fit the constants to them. Outside our DFT code they also relax the atoms, and they correct VASP's stress for its cutoff."}, "notes": ["VASP strained the relaxed crystal, in r²SCAN."], "structure": {"cell": {"a": 12.609, "b": 9.077, "c": 9.159}, "sites": [["Al", "8d", 0.1195, 0.2502, 0.0347], ["W", "4c", 0, 0.524, 0.25], ["W", "8d", 0.1448, 0.103, 0.3806], ["O", "8d", 0.0206, 0.1814, 0.4263], ["O", "8d", 0.0642, 0.3649, 0.8819], ["O", "8d", 0.0962, 0.4098, 0.165], ["O", "8d", 0.1396, 0.0903, 0.9077], ["O", "8d", 0.1704, 0.137, 0.1929], ["O", "8d", 0.2444, 0.182, 0.4925]], "relaxed_in": "r²SCAN", "starting_structure": "a calculated one from the Materials Project"}, "values": {"bulk_modulus_in_GPa": 54, "shear_modulus_in_GPa": 42, "Young's_modulus_in_GPa": 101}, "notes_on_the_results": {"notes": ["Elastic constants in GPa (atoms relaxed under strains of about 1%, x along a and y in the plane of a and b): C₁₁ = 87.8, C₁₂ = 16.3, C₁₃ = 12.0, C₂₂ = 145, C₂₃ = 44.6, C₃₃ = 132, C₄₄ = 52.8, C₅₅ = 35.3, C₆₆ = 32.1.", "A polycrystal, by Hill's mean: bulk modulus 54.3 GPa, shear modulus 42.3 GPa, Young's modulus 101 GPa, Poisson's ratio 0.19."]}, "run_times": {"this_calculation": ["The learned potential PET-OMat, finite-difference Hessian to precondition DFT's relaxation, 7 runs (68 atoms): 13 to 29 s each on 4 vCPUs, summing to 3.0 min.", "VASP, r²SCAN relaxation in a fixed cell for the elastic constants, 7 runs (68 atoms, 24 k-points): from 73 min (4 steps) to 4.7 h (16 steps) on 32 vCPUs, summing to 21 h.", "Together these used 657 vCPU-hours."]}}